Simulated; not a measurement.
{"film": "amorphous In–Ga–Zn oxide (In:Ga:Zn = 4:2:3)", "defect": "an oxygen vacancy", "method": "Plane-wave PAW DFT in VASP 6.6.1, with the potentials In_d, Ga_d_GW, Zn, O and H, at 450 eV, in a periodic amorphous cell of about 72 metal atoms, made self-consistent at the one k-point (¼, ¼, ¼). Each run begins with a rough one in PBEsol, which in a charged cell gives a BRMIX warning, as it starts from neutral atoms. Every run is a single point at a structure that r²SCAN relaxed in our DFT code, in a cell that a learned potential had quenched. A defect's structure is a minimum from a search about one site. It needn't be the lowest there, nor its charge the stable one. The cell has one defect for about 100 O, and a uniform background cancels any charge. Its O are matched to the perfect film's by the least movement, which also names any vacant site, and a distance from the defect is from the nearest of that site and its H. r²SCAN and LAK are meta-GGAs, and HSE06 is a screened hybrid. A shift is a core electron's binding energy, as XPS sees it, less its element's mean in the perfect cell. An initial-state shift has no hole, and is that of the depth of r²SCAN's 1s level, for the metals too. A shift with the hole comes from the cost in total energy of taking an electron from one atom's O 1s, In 3d, Ga 2p or Zn 2p shell and out of the cell, while the valence electrons relax, without spin, and the atoms and the other core electrons are held. That cost less the 1s level's depth is set against its mean over eight O, or two atoms of that metal, drawn at random from the perfect cell, and the difference is added to the initial-state shift. A defect's cell is aligned with the perfect one on the levels of the half of the atoms that lie furthest from the defect. The atoms described are any hydroxyl's O, the nearest metal to any H on metal and, where electrons are trapped, the nearby metal or pair of metals whose spheres gain most s electrons in r²SCAN. Beside an H, those must also match the metals that hold the electrons in our DFT code. If that leaves no O or no metal, the most changed one is added, which is that within 4 Å whose 1s level the defect moves most, up or down. In, Ga and Zn count as bonded to O within 2.65, 2.35 and 2.5 Å, and to H within 2.45, 2.2 and 2.25, and H to O within 1.3.", "film's_making": "The film is modelled by 6 cubic, periodic and stoichiometric cells of 168 atoms, with no surface and no hydrogen of their own. A learned potential cooled each from a melt, at 10 K/ps from 1,900 to 700 K, at no pressure. 2 more of this film's cells were dropped for beginning to crystallise. r²SCAN relaxed the cells to zero pressure, though a cube keeps a shear stress of about 1 GPa, and aged them: it put a vacancy (neutral, and +2) or a proton at each O, or a hydride beside each metal atom, relaxed, undid that and relaxed again, and kept any form that was over 0.04 eV lower with no O–O or metal–metal bond. A wider search can still find lower ones. A sputtered or ALD film isn't made so, and its structure may differ.", "known_errors": "An initial-state shift can have the wrong sign beside a defect: in our first 450 or so defects, r²SCAN's hole added 0.4 to 1.0 eV at a hydroxyl, and took 0.3 to 1.0 eV from a metal with trapped electrons, 0.2 ± 0.1 from a hydride's metal and 0.1 ± 0.2 from an O beside a vacancy. Beside a charged defect that was alone, with no free carriers, the shifts would be roughly 0.2 eV higher for each positive charge and lower for each negative one, which can be 100% of them, and that isn't added. The few drawn atoms leave the zero of the shifts with a hole unsure by about 0.04 eV, or 8% of a shift of 0.5 eV. In five defects' cells, a cutoff of 600 eV or four k-points moved r²SCAN's shifts by at most 0.01 eV, or 2% of their mean size. Between gases, such shifts were within about 5% of those of PySCF with all electrons, though each metal had only two or three gases. No larger cell was tried, and no second code has repeated a film.", "lab_check": "Against hydroxyls' measured O 1s shifts in eight crystalline hydroxides and oxyhydroxides, r²SCAN's were 14% (0.16 eV) off on average, mostly too small, which passes our bar of 25%. LAK's and HSE06's were 12% off. In amorphous InGaZnO₄, ZnGa₂O₄ and ZnAl₂O₄, seven separations of O 1s from a metal's line, less the same in that metal's own oxide, were 92% (0.23 eV) off in r²SCAN, which misses that bar, though the sources themselves scatter by 0.1 to 0.3 eV. The shifts of metal–metal bonds in GaSe and InSe had the right sign and were 33% too small, but are too few for a test. No shift at a vacancy or a hydride was checked.", "series": "XPS shifts: oxygen vacancies in amorphous In–Ga–Zn oxide (In:Ga:Zn = 4:2:3)", "cell": {"name": "cell 2, site 73", "atoms_with_no_defect": "In32 Ga16 Zn24 O96", "side_Å": 12.93, "film's_density_g/cm³": 6.04}, "charge": "+2", "metals_about_the_vacant_site_in_the_perfect_film": "In2Zn2", "atoms_within_4_Å_of_the_defect_or_described_below,_by_their_numbers_in_this_cell,_xyz_in_Å": "the vacant site: 0.00 0.00 0.00; Zn 64: -1.85 -1.36 -0.08; In 21: 0.28 1.22 -2.12; Zn 65: -0.01 -0.09 2.61; O 92: -1.58 -0.95 1.86; O 83: -2.74 0.38 -0.38; O 72: -0.85 -1.94 -1.89; O 144: 1.74 -0.60 2.20; O 85: 1.54 2.40 -0.57; In 6: 2.69 -1.39 0.57; O 165: 1.78 -0.14 -2.65; O 105: -1.39 2.49 -1.67; In 5: -2.40 2.32 0.21; O 111: 1.75 -2.96 -0.40; Ga 36: 0.37 -3.31 -1.55; O 89: 3.65 0.02 -0.46; O 84: -1.07 0.53 -3.51; O 87: -0.74 -3.63 0.19; O 166: -1.27 3.41 1.43; Ga 41: 2.22 3.08 1.09", "atoms": [{"line": "O 1s of atom 92", "is": "the most changed O within 4 Å", "neighbours_(and_how_many_O_each_metal_has)": "Ga at 1.93 Å (4 O), Zn at 1.94 Å (3 O), Zn at 2.00 Å (4 O), Zn at 2.16 Å (4 O)", "from_the_defect_Å": 2.61, "in_the_perfect_film": "Ga at 1.89 Å (4 O), Zn at 1.98 Å (4 O), Zn at 2.01 Å (4 O), Zn at 2.03 Å (5 O)", "moved_from_there_Å": 0.16, "initial-state_shift_in_r²SCAN_eV": 0.63, "of_which_the_change_from_the_perfect_film_eV": 0.5, "shift_with_the_hole_eV": {"r²SCAN": 0.62, "LAK": 0.61, "HSE06": 0.62}}, {"line": "Zn 2p of atom 64", "is": "the most changed metal within 4 Å", "neighbours": "O at 1.97, 1.98, 2.00 and 2.16 Å; nearest metal Zn at 2.83 Å", "from_the_defect_Å": 2.3, "in_the_perfect_film": "O at 1.99, 2.02, 2.03, 2.09 and 2.37 Å; nearest metal Zn at 2.92 Å", "moved_from_there_Å": 0.23, "initial-state_shift_in_r²SCAN_eV": 0.24, "of_which_the_change_from_the_perfect_film_eV": 0.46, "shift_with_the_hole_eV": {"r²SCAN": 0.31, "LAK": 0.32, "HSE06": 0.33}}], "other_atoms_within_4_Å": {"columns": "the atom (and its neighbours), its distance from the defect in Å, its initial-state shift in r²SCAN, and the change in that from the perfect film, in eV", "rows": ["In 21 (5 O, was 6 O) 2.46 0.60 0.46", "Zn 65 (3 O, was 4 O) 2.61 0.75 0.44", "O 83 (In2Zn) 2.79 -0.13 0.20", "O 72 (Ga2Zn2) 2.84 0.58 0.39", "O 144 (In2Zn2) 2.87 0.46 0.20", "O 85 (InGa2) 2.91 0.51 0.13", "In 6 (4 O, was 5 O) 3.08 0.57 0.26", "O 165 (InGaZn, was In2GaZn) 3.19 0.44 0.02", "O 105 (In2Zn2) 3.30 0.19 0.25", "In 5 (4 O) 3.34 -0.20 0.07", "O 111 (In3Ga) 3.47 0.35 -0.01", "Ga 36 (5 O) 3.67 0.16 0.15", "O 89 (InGaZn) 3.68 0.28 0.25", "O 84 (InGaZn) 3.70 -0.24 0.15", "O 87 (In2Ga) 3.71 -0.21 0.18", "O 166 (InZn2) 3.91 -0.30 0.04", "Ga 41 (4 O) 3.95 0.15 0.05"]}, "initial-state_shifts_in_r²SCAN_of_the_cell's_95_O": {"mean_change_from_the_perfect_film_of_the_12_within_4_Å_eV": 0.19, "greatest_eV": {"here": 0.81, "at_the_same_sites_in_the_perfect_film": 0.84}, "number_over_+0.8_eV": {"here": 1, "at_the_same_sites_in_the_perfect_film": 1}}, "rough_addition_to_the_shifts_beside_the_defect_if_it_were_alone,_with_no_background_or_free_carriers,_as_a_point_charge_in_the_film's_calculated_static_permittivity_eV": 0.4, "mean_seconds_for_one_hole_on_16_vCPUs,_with_the_last_two_starting_from_r²SCAN's_orbitals": {"the start in PBEsol": 318, "r²SCAN": 482, "LAK": 718, "HSE06": 3539}, "run_times": ["r²SCAN ground state, with core levels and field gradients, in VASP, 2 runs (167 to 168 atoms): 508 to 761 s each on 16 vCPUs (AMD EPYC, Intel Xeon).", "single points with a core hole in r²SCAN, then LAK, then HSE06, in VASP, 2 runs (167 atoms): 4,953 to 5,165 s each on 16 vCPUs (AMD EPYC).", "LAK ground state, with core levels and field gradients, in VASP (167 atoms): 620 s on 16 vCPUs (AMD EPYC).", "HSE06 ground state, with core levels and field gradients, in VASP (167 atoms): 2,271 s on 16 vCPUs (Intel Xeon)."]}